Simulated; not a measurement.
{"formula": "Ba2Ta2O7", "space_group": "Imma", "property": "elastic stiffness", "method": {"name": "r²SCAN, from the stresses under strains of about 1% with the atoms relaxed, at 0 K", "program": "dft", "known_error": "In our tests of r²SCAN on semiconductors and insulators without moments, the bulk modulus was typically 6% from the measured one (167 crystals), and the shear modulus 4%, mostly too high (57)."}, "notes": ["The constants are the independent ones, in Voigt's notation, with x along a and y in the plane of a and b.", "The first three moduli are a polycrystal's, as Hill's means of Reuss's and Voigt's bounds, and they give the sound speeds and the Debye temperature. The hydrostatic bulk modulus is a single crystal's, in the limit of zero pressure. The minimum conductivity is Cahill's estimate of what vibrations alone would carry in the same solid fully disordered, at high temperature, and isn't the crystal's.", "An elastically stable crystal can still have unstable vibrations.", "The values leave out spin–orbit coupling.", "The remaining notes are on the crystal's structure and ground state.", "In a wide-gap oxide of Ti, V, Nb, Ta, Mo or W, the gap in r²SCAN is typically 0 to 15% below the measured edge of absorption, by our tests.", "With spin–orbit coupling a gap in r²SCAN is usually too narrow, so it needn't be nearer the real one than the gap without."], "structure": {"cell": {"a": 7.647, "b": 10.698, "c": 7.971}, "sites": [["Ba", "4a", 0, 0, 0], ["Ba", "4c", 0.25, 0.25, 0.25], ["Ta", "4b", 0, 0, 0.5], ["Ta", "4d", 0.25, 0.25, 0.75], ["O", "4e", 0, 0.25, 0.8358], ["O", "8h", 0, 0.0906, 0.2901], ["O", "16j", 0.1895, 0.1187, 0.5821]], "relaxed_in": "r²SCAN", "starting_structure": "a calculated one from the Materials Project"}, "values": {"bulk_modulus_GPa": 156, "shear_modulus_GPa": 88.1, "young_modulus_GPa": 222, "poisson_ratio": 0.26, "elastically_stable": true, "elastic_constants_GPa": {"C11": 303, "C12": 119, "C13": 75.7, "C22": 253, "C23": 108, "C33": 250, "C44": 101, "C55": 73.3, "C66": 107}, "density_g_per_cm3": 7.62, "hydrostatic_bulk_modulus_GPa": 155, "bulk_modulus_bounds_GPa": [155, 157], "shear_modulus_bounds_GPa": [86.4, 89.7], "universal_anisotropy_index": 0.2, "bulk_over_shear_modulus": 1.77, "young_moduli_along_x_y_z_GPa": [244, 180, 201], "linear_compressibilities_along_x_y_z_per_TPa": [1.88, 1.96, 2.59], "longitudinal_sound_speed_km_per_s": 5.99, "transverse_sound_speed_km_per_s": 3.4, "mean_sound_speed_km_per_s": 3.78, "debye_temperature_K": 458, "minimum_lattice_thermal_conductivity_W_per_m_K": 1.2}, "ground_state": {"method": "r²SCAN", "program": "dft", "energy_above_hull_meV_per_atom": 52, "magnetic_order": "none"}, "notes_on_the_results": {"notes": ["The remaining notes are on the crystal's structure and ground state.", "Another structure of this formula, one from the Materials Project in space group Cmcm, lies 38 meV per atom below the crystal."]}, "run_times": {"this_property": ["r²SCAN relaxation in a fixed cell for the elastic constants, 7 runs (22 atoms, 4×4×4 k-mesh): from 12 s (2 steps) to 26 s (4 steps) on 16 vCPUs (AMD EPYC), summing to 2.1 min."]}}